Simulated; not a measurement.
{"formula": "Ca5Ni2", "space_group": "C2/c", "property": "orbital make-up of the electronic states", "method": {"name": "r²SCAN, with Löwdin's projections of the states", "program": "our DFT code", "known_error": "In our tests on 61 crystals, our DFT code and VASP agreed within 0.05 eV on a centre and 1 point on a share nine times in ten, but another choice of orbitals often changes a share by 10 to 60% of itself, and typically moves a centre by 0.1 eV, or by 0.3 for an early metal's d and 0.7 for a metal's p."}, "notes": ["Our DFT code projects the states on free atoms' orbitals, made orthogonal by Löwdin's method, and our own script averages over energy, so counts and shares are approximate.", "A shell's centre is the mean energy of the middle 80% of its filled states, over all its element's atoms, and its marks are the means around their 10% and 90% points. Its count includes its share of the bonds, so a formally empty shell has one too.", "Energies are from the Fermi level, and states are counted down to −12 eV. A shell may have gaps between its marks, so its centre is a mean and needn't be a level. Weight in a distant band can pull a mark far out, and the centre too.", "Densities of states are of both spins, and are converged to about 5%, except beside narrow peaks and in dips. Those at the Fermi level are averaged over about 0.1 eV, so beside a steep edge they take in its tail.", "The rest of the states lies in shells that aren't named, such as most elements' outer s, or in no orbital, as between the atoms. Most metals' empty p shells aren't projected on, so their neighbours' counts and shares take in part of that weight.", "The empty d shell of Ca is projected on for the shares, and not for the counts.", "The d shell of Ca is wide enough to take in part of the neighbours' states, so its weight at the Fermi level can be too high."], "values": {"filled_shells": {"Ni 3d": {"electrons_per_atom": 9.2, "centre_eV": -1.37, "lower_mark_eV": -1.6, "upper_mark_eV": -1.1}}, "states_at_the_fermi_level_per_eV_per_atom": 0.59, "mean_states_per_eV_per_atom_in_ranges_from_the_fermi_level": {"−1.5 to 0 eV": 1.83, "−0.3 to 0 eV": 0.49, "0 to 0.3 eV": 0.67, "0 to 1.5 eV": 0.96}, "shares_at_the_fermi_level_percent": {"Ca 3d": 49, "Ni 3d": 13, "the rest": 38}, "states_at_the_fermi_level_per_eV_per_atom_of_its_element": {"Ca 3d": 0.41, "Ni 3d": 0.26}}, "structure": {"cell": {"a": 16.418, "b": 6.596, "c": 7.478, "beta": 97.11}, "sites": [["Ca", "4e", 0, 0.0697, 0.25], ["Ca", "8f", 0.0921, 0.4005, 0.9145], ["Ca", "8f", 0.2144, 0.0799, 0.3205], ["Ni", "8f", 0.1125, 0.2116, 0.5842]], "relaxed_in": "r²SCAN", "starting_structure": "a calculated one from the Open Quantum Materials Database"}, "ground_state": {"method": "r²SCAN", "program": "our DFT code", "energy_above_hull_meV_per_atom": 59, "magnetic_order": "none"}, "notes_on_the_results": {"notes": ["Within 1.5 eV of the Fermi level the density of states, per eV and atom and averaged over about 0.1 eV, is highest (6.96) at −1.35 eV. It stays above half of that from −1.58 to −1.18 eV, which reaches beyond those 1.5 eV. Within 1.5 eV of the Fermi level it is lowest (0.41) at −0.40 eV."]}, "run_times": {"this_property": ["Our DFT code, r²SCAN single point with density of states, 2 runs (14 atoms, 180 k-points, 1,089-point k-mesh for the density of states): 74 to 80 s each on 16 vCPUs (AMD EPYC).", "Of these, the runs added for the analysis of the shells (methods run: r²SCAN) used 20 vCPU-minutes.", "Of these, the runs added for the analysis of the Fermi level (methods run: r²SCAN) used 21 vCPU-minutes.", "A calculation may also rest on runs that weren't added for it."]}}